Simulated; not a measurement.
{"formula": "Na3FeSe3", "space_group": "P2_1/c", "property": "effective masses", "method": {"name": "r²SCAN without spin–orbit coupling or phonons, as the bare bands' conductivity masses, averaged over each edge's carriers at 300 K", "program": "The DFT code and BoltzTraP2 26.3.1"}, "notes": ["A carrier's mass is the harmonic mean over directions.", "The distance to the next band is the least at one k-point, among the states within 0.1 eV of the edge.", "The moments are held in their order, which a real crystal may have lost at 300 K. Another order, even of nearly the same energy, can halve or double a heavy mass.", "Values are capped at 50 mₑ. A heavier mass is only rough, and the interpolation's noise can make it far too light.", "Coordinates of k are in the reciprocal axes of the conventional cell.", "The remaining notes are on the crystal's structure and ground state.", "r²SCAN can choose the wrong magnetic order, or give one to a crystal that really has none."], "caution": "Some of these results are doubtful; see the notes after them.", "structure": {"cell": {"a": 7.423, "b": 7.15, "c": 14.949, "beta": 119.47}, "sites": [["Na", "4e", 0.005, 0.0116, 0.2777], ["Na", "4e", 0.3803, 0.0114, 0.5952], ["Na", "4e", 0.4457, 0.5106, 0.6114], ["Fe", "4e", 0.0002, 0.6312, 0.4224], ["Se", "4e", 0.0099, 0.206, 0.9254], ["Se", "4e", 0.3009, 0.2299, 0.228], ["Se", "4e", 0.301, 0.7494, 0.4256]], "relaxed_in": "r²SCAN", "starting_structure": "a measured one from the Crystallography Open Database"}, "values": {"electron_mass_mₑ": 18, "electron_masses_by_direction_mₑ": {"along b": 8.0, "at 2° from the normal to the ab plane": 37, "at 2° from a": "over 50"}, "electron_density_of_states_mass_mₑ": 16, "effective_density_of_conduction_states_at_300_K_per_cm3": 1.7e+21, "conduction_bottom_at": "near k = (0.24, 0.44, 0.24)", "distance_to_the_next_conduction_band_of_its_spin_eV": 0.0, "hole_mass_mₑ": 2.7, "hole_masses_by_direction_mₑ": {"at 3° from a": 1.4, "at 3° from the normal to the ab plane": 3.9, "along b": 7.3}, "hole_density_of_states_mass_mₑ": 2.5, "effective_density_of_valence_states_at_300_K_per_cm3": 1e+20, "valence_top_at": "zone-boundary point k = (0, 0, 0.5)", "distance_to_the_next_valence_band_of_its_spin_eV": 0.01}, "ground_state": {"method": "r²SCAN", "program": "dft", "energy_above_hull_meV_per_atom": 0, "magnetic_order": "antiferromagnetic"}, "notes_on_the_results": {"notes": ["Electrons, whose edge lies at a point near k = (0.24, 0.44, 0.24): 7.98 mₑ along b, 37.4 at 2° from the normal to the ab plane and 98 at 2° from a, with a harmonic mean of 18.5. Their density-of-states mass, with all bands and valleys, is 16.4 mₑ. At the edge's own wavevector, the next band of its spin lies 0.02 eV higher. Among the states within 0.1 eV of the edge, that vertical distance falls to zero.", "HSE06 puts the conduction bottom at zone-boundary point k = (0.5, 0, 0), so the electrons' masses may differ from these.", "HSE06 puts the valence top at zone-boundary point k = (0.5, 0, 0), so the holes' masses may differ from these.", "The gap of these bands, 1.38 eV, is well under HSE06's, 2.36, but HSE06 can overstate the gaps of such compounds, so either may be the nearer.", "The remaining notes are on the crystal's structure and ground state.", "Without a U, the gap in r²SCAN of a compound with moments on an open d shell can be several times too narrow."], "on_the_method": {"known_error": "We have no test on magnets or on bands as narrow as its electrons', whose masses depend strongly on the functional, and whose real carriers often hop as small polarons."}}, "run_times": {"this_property": ["r²SCAN single point with band energies, 6 runs (28 atoms, 60 k-points, spin-polarised): from 52 s (bands at 1 k-point) to 8.3 min (bands at 320 k-points) on 16 vCPUs (AMD EPYC), summing to 26 min.", "BoltzTraP2, band interpolation and Boltzmann transport (28 atoms, 32 bands, 275 irreducible k-points): 9 s on 4 vCPUs (AMD EPYC).", "Together these used 7.1 vCPU-hours."]}}